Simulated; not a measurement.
{"formula": "La2Y3Ru2", "space_group": "C2/m", "property": "Bader charges", "method": {"name": "r²SCAN, with Bader's analysis of the density", "program": "our DFT code", "known_error": "In our tests on over 100 crystals, our DFT code's and VASP's mean charges of an element differed by 0.01 e in the median, and by about 0.3 e at most, in perchlorates, where our DFT code's match a calculation with all the electrons."}, "notes": ["Sites are numbered by element in the order of the structure's list, and are given only where an element's atoms differ by 0.05 e or more.", "A Bader charge is not an oxidation state: in a salt it's usually smaller, and in an alloy it also counts how the atoms share the space.", "Our own script averages the atoms' charges, and gives any maximum of the density on a bond between two like atoms of a non-metal or metalloid to those atoms.", "Electrons between the atoms, as in an electride, count as an atom's unless the density has a maximum there."], "values": {"mean_charges_e": {"La": 0.74, "Y": 1.06, "Ru": -2.33}, "charges_of_unlike_sites_e": {"Y1": 1.14, "Y2": 1.02}, "mean_basin_volumes_Å3": {"La": 29.2, "Y": 23.2, "Ru": 34.2}}, "structure": {"cell": {"a": 12.367, "b": 3.853, "c": 9.124, "beta": 115.32}, "sites": [["La", "4i", 0.3267, 0, 0.2031], ["Y", "2a", 0, 0, 0], ["Y", "4i", 0.1206, 0, 0.416], ["Ru", "4i", 0.3139, 0, 0.7633]], "relaxed_in": "r²SCAN", "starting_structure": "a calculated one from the Alexandria database"}, "ground_state": {"method": "r²SCAN", "program": "our DFT code", "energy_above_hull_meV_per_atom": 25, "magnetic_order": "none"}, "run_times": {"this_property": ["Our DFT code, r²SCAN single point with Bader charges (7 atoms, 480 k-points): 12 s on 16 vCPUs (AMD EPYC)."]}}